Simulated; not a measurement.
{"formula": "NaLiYb2F8", "space_group": "Cmcm", "property": "electronic permittivity and Born charges", "method": {"name": "HSE06 perturbation theory, with the ions held, on the structure from r²SCAN, in its magnetic order", "program": "dft", "known_error": "In our tests of HSE06 on 15 magnetic insulators, beside four in which it gave no value or didn't finish, the electronic permittivity was typically 6% from the measured one, and no crystal's mean error was much over 10%, except in two compounds of Eu, whose values were 20 and 51% too high."}, "notes": ["The indices and the reflectance, at normal incidence, hold well below the gap and above the vibrations, and the polarisability is by Clausius and Mossotti's relation. A single permittivity is a mean over directions, and the single index and the reflectance follow from the mean electronic permittivity. The principal indices are listed lowest first, and the birefringence is their spread.", "Tensors have x along a and y in the plane of a and b, and a Born tensor is that of the atom at its site's listed position, with a row for each direction of the field. An element's sites are numbered in the structure's order.", "The structure's stability wasn't tested in HSE06.", "The values leave out spin–orbit coupling.", "The remaining notes are on the crystal's structure and ground state.", "r²SCAN binds trivalent Yb too weakly, by about 0.6 eV for each Yb atom beyond its usual error, and divalent YbCl₂ by 0.4, in our tests against measurement. It also puts Yb's filled 4f levels too high, which narrows the gap of a compound of divalent Yb or closes it.", "Beside the open 4f shell of trivalent Ce, Eu or Yb, the gap in r²SCAN usually opens at the 4f levels, and was 4 to 8 times too narrow in our tests on five oxides.", "With spin–orbit coupling a gap in r²SCAN is usually too narrow, so it needn't be nearer the real one than the gap without.", "r²SCAN can choose the wrong magnetic order, or give one to a crystal that really has none."], "caution": "Some of these results are doubtful; see the notes after them.", "values": {"electronic_permittivity": 2.18, "refractive_index": 1.48, "principal_refractive_indices": [1.475, 1.477, 1.48], "birefringence": 0.005, "reflectance_below_the_gap": 0.037, "electronic_polarisability_Å3_per_formula_unit": 9.9, "electronic_permittivity_tensor": [[2.19, 0, 0], [0, 2.18, 0], [0, 0, 2.18]], "born_charges_e": [{"site": "Na", "mean": 1.1, "tensor": [[1.19, 0, 0], [0, 1.06, 0], [0, 0, 1.03]]}, {"site": "Li", "mean": 1.11, "tensor": [[1.12, 0, 0], [0, 1.17, -0.12], [0, -0.09, 1.05]]}, {"site": "Yb", "mean": 3.58, "tensor": [[3.56, 0.01, 0], [0.07, 3.58, 0], [0, 0, 3.62]]}, {"site": "F1", "mean": -1.16, "tensor": [[-1.8, 0, 0], [0, -1.02, 0], [0, 0, -0.67]]}, {"site": "F2", "mean": -1.14, "tensor": [[-1.38, 0, 0], [0, -1.06, 0], [0, 0, -0.96]]}, {"site": "F3", "mean": -1.23, "tensor": [[-0.9, 0.37, 0], [0.41, -2.03, 0], [0, 0, -0.74]]}, {"site": "F4", "mean": -1.16, "tensor": [[-1.11, -0.12, -0.15], [-0.1, -0.81, 0.03], [-0.16, 0.07, -1.55]]}]}, "structure": {"cell": {"a": 10.312, "b": 8.193, "c": 6.941}, "sites": [["Na", "4c", 0, 0.3412, 0.25], ["Li", "4a", 0, 0, 0], ["Yb", "8g", 0.1873, 0.7368, 0.25], ["F", "4c", 0, 0.6099, 0.25], ["F", "4c", 0, 0.9141, 0.25], ["F", "8g", 0.2185, 0.4733, 0.25], ["F", "16h", 0.1375, 0.2004, 0.0507]], "relaxed_in": "r²SCAN", "starting_structure": "a measured one from the Crystallography Open Database"}, "ground_state": {"method": "r²SCAN", "program": "dft", "energy_above_hull_meV_per_atom": 15, "magnetic_order": "ferromagnetic", "kind_of_order_is_decided_in_this_method": false}, "notes_on_the_results": {"notes": ["Where the gap without exact exchange is narrow or closed, as it is here, HSE06's electronic permittivity can be far off.", "The remaining notes are on the crystal's structure and ground state.", "The magnetic order is undecided, since the lowest states are too close to rank with confidence."]}, "run_times": {"this_property": ["HSE06 single point (24 atoms, 32 k-points, spin-polarised): 11 min on 16 vCPUs (AMD EPYC).", "HSE06 DFPT permittivity and Born charges with their ground state (24 atoms, 32 k-points, spin-polarised): 43 min on 32 vCPUs (AMD EPYC).", "Together these used 26 vCPU-hours."]}}